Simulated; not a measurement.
{"formula": "FeMo3S4", "space_group": "P-1", "property": "dielectric response", "method": {"name": "r²SCAN finite displacements for the vibrations and the Born charges, by forces and Berry phases, and PBEsol+U (U = 3.5 eV on Fe and 4.38 eV on Mo) perturbation theory for the electronic permittivity, at 0 K, in its magnetic order", "program": "dft", "known_error": "In our tests on magnetic insulators, nearly all with a U, PBEsol's electronic permittivity on its own structures was typically 17% above the measured one (17 crystals, whose mean errors ran from 5 to 40%), and in CrN, where it stood in as it does here, both permittivities were about 35% above those of one measured film."}, "notes": ["The indices and the reflectance, at normal incidence, hold well below the gap and above the vibrations, and the polarisability is by Clausius and Mossotti's relation. A single permittivity is a mean over directions, and the single index and the reflectance follow from the mean electronic permittivity. The principal indices are listed lowest first, and the birefringence is their spread.", "Tensors have x along a and y in the plane of a and b, and a Born tensor is that of the atom at its site's listed position, with a row for each direction of the field. An element's sites are numbered in the structure's order.", "The listed frequencies are harmonic, at Γ and transverse, with each degenerate set given once. Stability away from Γ wasn't calculated.", "The remaining notes are on the crystal's structure and ground state.", "r²SCAN's large moments can open a gap in a chalcogenide or pnictide of Fe, Co or Ni that is really a metal, as FeSe is, though a real gap may also be over twice as wide.", "r²SCAN can choose the wrong magnetic order, or give one to a crystal that really has none.", "r²SCAN puts the magnetic metals Cr, Fe and Co too low in energy beside many of their compounds, so this crystal's energy above the hull may be too high."], "caution": "Some of these results are doubtful; see the notes after them.", "values": {"static_permittivity": 33.4, "electronic_permittivity": 22.2, "ionic_permittivity": 11.3, "refractive_index": 4.71, "principal_refractive_indices": [3.9, 4.169, 5.819], "birefringence": 1.919, "reflectance_below_the_gap": 0.422, "electronic_polarisability_Å3_per_formula_unit": 28.4, "static_permittivity_tensor": [[48.3, -0.3, -2.9], [-0.3, 21.4, 4.3], [-2.9, 4.3, 30.6]], "electronic_permittivity_tensor": [[29.9, 2.1, 6.7], [2.1, 16.0, 2.0], [6.7, 2.0, 20.5]], "born_charges_e": [{"site": "Fe", "mean": 3.41, "tensor": [[3.79, -0.13, 0.53], [-0.15, 2.95, -0.04], [0.01, 0.52, 3.49]]}, {"site": "Mo1", "mean": 0.61, "tensor": [[-0.04, -0.51, 0.37], [-0.87, 1.22, -0.5], [-0.21, -0.31, 0.63]]}, {"site": "Mo2", "mean": 0.52, "tensor": [[1.11, 0.02, -1.01], [0.04, 1.05, 0.42], [0.29, 0.22, -0.61]]}, {"site": "Mo3", "mean": 0.75, "tensor": [[0.69, 0.4, -0.53], [0.09, 0.24, -0.71], [0.18, -0.96, 1.31]]}, {"site": "S1", "mean": -1.08, "tensor": [[-1.74, 0.64, -0.19], [0.83, -1.17, 1.16], [-0.29, 1.13, -0.34]]}, {"site": "S2", "mean": -1.87, "tensor": [[-1.71, -1.24, -1.1], [-1.16, -2.1, -0.81], [-1.39, -1.25, -1.81]]}, {"site": "S3", "mean": -1.22, "tensor": [[-1.36, 0.62, 0.91], [0.88, -0.73, 0.08], [0.3, 0.12, -1.57]]}, {"site": "S4", "mean": -1.11, "tensor": [[-0.76, 0.2, 1.01], [0.34, -1.46, 0.4], [1.11, 0.52, -1.11]]}], "infrared_active_frequencies_cm-1": [65, 111, 165, 198, 211, 220, 233, 244, 249, 266, 276, 281, 288, 301, 309, 323, 331, 347, 377, 386, 403], "permittivity_that_each_adds": [7.98, 0.94, 0.53, 0.04, 0.05, 0.03, 0.16, 0.09, 0.2, 0.01, 0.14, 0.04, 0.02, 0.06, 0.08, 0.11, 0.04, 0.13, 0.21, 0.19, 0.23], "other_optical_frequencies_cm-1": [75, 115, 129, 141, 170, 194, 206, 211, 227, 240, 248, 259, 266, 277, 280, 293, 302, 316, 322, 334, 359, 384, 390, 406], "highest_polar_longitudinal_frequency_cm-1": 408}, "structure": {"cell": {"a": 6.488, "b": 6.516, "c": 6.528, "alpha": 98.13, "beta": 91.67, "gamma": 95.41}, "sites": [["Fe", "2i", -0.0122, 0.1485, 0.4103], ["Mo", "2i", 0.2257, 0.4107, 0.0476], ["Mo", "2i", 0.4162, 0.5375, 0.728], ["Mo", "2i", 0.4558, 0.7765, 0.0988], ["S", "2i", 0.1394, 0.7224, 0.8886], ["S", "2i", 0.2043, 0.187, 0.7121], ["S", "2i", 0.2659, 0.6398, 0.3818], ["S", "2i", 0.361, 0.1401, 0.2261]], "relaxed_in": "r²SCAN", "starting_structure": "a measured one from the Crystallography Open Database"}, "ground_state": {"method": "r²SCAN", "program": "dft", "energy_above_hull_meV_per_atom": 23, "magnetic_order": "antiferromagnetic"}, "notes_on_the_results": {"notes": ["Perturbation theory here doesn't take r²SCAN with spin, so the electronic permittivity is PBEsol+U's, on the same structure. HSE06 gave no electronic permittivity. The electrons, or their response, did not reach self-consistency. So PBEsol stood in for HSE06, with a U of 3.5 eV on Fe and 4.38 eV on Mo. In our tests PBEsol+U's value was 8 to 34% above HSE06's in seven magnets, and 81% in one with a narrow gap, so it doesn't compare well with another crystal's in HSE06.", "Of the 11.3 that the ions add to the mean permittivity, 7.98 comes from the vibration at 65 cm⁻¹ (kinetic energy 86% Fe) and 0.94 from that at 111 cm⁻¹ (84% Fe and 11% Mo). The polar vibrations' mean frequency, weighted by what each adds and taken over inverse squares, is 75 cm⁻¹.", "The lowest optical vibration's kinetic energy is 86% Fe, and the highest one's 79% S and 20% Mo.", "With so narrow a gap the electronic permittivity can be far off.", "The structure's symmetry forbids piezoelectricity.", "A comparison in PBEsol, with a U of 3.5 eV on Fe and 4.38 eV on Mo, on the crystal relaxed again, gave no result. The electrons, or their response, did not reach self-consistency. That relaxation, and any run in PBEsol with phonons or Berry phases, count in this record's times, but not in its values."]}, "run_times": {"this_property": ["r²SCAN finite-difference Γ-point phonons with their ground state (32 atoms, 90 k-points, spin-polarised): 5.0 h on 16 vCPUs (AMD EPYC).", "r²SCAN single point with Berry-phase polarisation, 49 runs (32 atoms, 108 k-points, spin-polarised): 7.5 to 22 min each on 16 vCPUs (AMD EPYC), summing to 12 h.", "HSE06 single point (32 atoms, 18 k-points, spin-polarised): 2.5 min on 16 vCPUs (AMD EPYC).", "HSE06 DFPT permittivity and Born charges with their ground state, stopped by an error, 2 runs (32 atoms, 18 k-points, spin-polarised): 44 to 54 min each on 32 vCPUs (AMD EPYC).", "PBEsol+U single point, 4 runs (32 atoms, spin-polarised): from 26 s (24 k-points) to 73 s (90 k-points) on 16 vCPUs (AMD EPYC), summing to 3.2 min.", "PBEsol+U search for the lowest filling of the orbitals (32 atoms, 9 k-points, spin-polarised, light settings): 27 min on 16 vCPUs (AMD EPYC).", "PBEsol+U single point with band energies, 6 runs (32 atoms, 90 k-points, spin-polarised): from 49 s (bands at 15 k-points) to 1.9 min (bands at 143 k-points) on 16 vCPUs (AMD EPYC), summing to 7.0 min.", "PBEsol+U DFPT permittivity and Born charges with their ground state (32 atoms, 90 k-points, spin-polarised): 3.5 h on 32 vCPUs (Intel Xeon).", "PBEsol+U relaxation (32 atoms, 40 k-points, spin-polarised, 12 steps): 2.5 min on 16 vCPUs (AMD EPYC).", "PBEsol+U DFPT Γ-point phonons, permittivity and Born charges with their ground state, with its SCF unconverged, 2 runs (32 atoms, 50 k-points, spin-polarised): 1.9 to 13 h each on 16 vCPUs (AMD EPYC).", "Together these used 686 vCPU-hours."]}}